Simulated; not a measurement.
{"formula": "PtSiP", "space_group": "P2_1", "property": "band gap", "method": {"name": "HSE06, without phonons or spin–orbit coupling, but for the values that name the coupling", "program": "dft", "known_error": "In our tests on nine compounds of Pd, Pt or Ir without moments, none an oxide, fluoride or chloride, HSE06 missed the measured gap by 0.3 eV on average, either way."}, "notes": ["HSE06's band edges were sought on its k-mesh, at points where the ground state's bands lie at or near their edges, and where its own levels pointed to a narrower gap. So a place that symmetry doesn't fix is usually taken from those bands, and is only rough.", "The change that spin–orbit coupling makes to the gap is from HSE06 made self-consistent with it.", "Coordinates of k are in the reciprocal axes of the conventional cell."], "caution": "The crystal's structure or ground state is in some doubt; see the notes after the results.", "structure": {"cell": {"a": 5.906, "b": 5.948, "c": 6.013, "beta": 113.26}, "sites": [["Pt", "2a", 0.2272, 0, 0.4615], ["Pt", "2a", 0.2355, 0.5007, 0.9592], ["Si", "2a", 0.1659, 0.875, 0.0603], ["Si", "2a", 0.3397, 0.3766, 0.381], ["P", "2a", 0.1671, 0.6203, 0.56], ["P", "2a", 0.3393, 0.119, 0.8779]], "relaxed_in": "r²SCAN", "starting_structure": "a calculated one from the Alexandria database"}, "values": {"band_gap_eV": 0.5, "gap_type": "indirect", "valence_top_at": "near k = (0.47, 0.46, −0.53)", "conduction_bottom_at": "near k = (0.03, 0, 0.2)", "least_direct_gap_eV": 0.99, "least_direct_gap_at": "near k = (0.03, 0, 0.4)", "band_gap_with_spin_orbit_eV": 0.5, "least_direct_gap_with_spin_orbit_eV": 0.93}, "ground_state": {"method": "r²SCAN", "program": "dft", "energy_above_hull_meV_per_atom": 43, "band_gap_eV": 0.2, "band_gap_with_spin_orbit_eV": 0.19, "magnetic_order": "none"}, "notes_on_the_results": {"notes": ["The remaining notes are on the crystal's structure and ground state.", "Another structure of this formula, one built by analogy with a form of PtSiSb, in space group Pbca, lies 8 meV per atom below the crystal."]}, "run_times": {"this_property": ["HSE06 single point with band energies, 4 runs (12 atoms): from 9 s (3×3×3 k-mesh, bands at 3 k-points) to 51 s (80 k-points, bands at 11 k-points) on 16 vCPUs, summing to 2.4 min.", "HSE06+SOC single point with band energies (12 atoms, 3×3×3 k-mesh, bands at 3 k-points): 2.8 min on 16 vCPUs (Intel Xeon).", "Together these used 84 vCPU-minutes."]}}